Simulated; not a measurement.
{"formula": "RbNaAl2Cl8", "space_group": "R-3", "property": "spin–orbit splittings at the band edges", "method": {"name": "r²SCAN with spin–orbit coupling", "program": "dft", "known_error": "In our tests on 11 semiconductors with no atom heavier than tellurium, r²SCAN's split-off energies were typically 5% under the measured ones (in Carrier and Wei, arXiv:cond-mat/0403409), while its gaps are usually too narrow, and its spin splittings have had only one test against measurement (Sakano et al., arXiv:1205.3005)."}, "notes": ["The bands, and so the gap, were made self-consistent with spin–orbit coupling, with no atom moved.", "The crystal has an inversion, which with time reversal keeps every level twofold, so no band's spins are split.", "Coordinates of k are in the reciprocal axes of the conventional cell.", "The remaining notes are on the crystal's structure and ground state.", "The gap of a halide in r²SCAN+rVV10 is typically 25 to 35% too narrow, by our tests."], "structure": {"cell": {"a": 6.362, "c": 27.141}, "sites": [["Rb", "3a", 0, 0, 0], ["Na", "3b", 0, 0, 0.5], ["Al", "6c", 0, 0, 0.2516], ["Cl", "6c", 0, 0, 0.3305], ["Cl", "18f", 0.0023, 0.3573, 0.4397]], "relaxed_in": "r²SCAN+rVV10", "starting_structure": "a calculated one from the Alexandria database"}, "values": {"r²SCAN_gap_without_the_coupling_eV": 6.26, "r²SCAN_gap_with_the_coupling_eV": 6.25, "valence_top_at": "near k = (0, 0, 0.5)", "conduction_bottom_at": "Γ", "valence_spin_splitting_meV": 0, "valence_spin_splitting_coefficient_α_eV_Å": 0, "conduction_spin_splitting_meV": 0, "conduction_spin_splitting_coefficient_α_eV_Å": 0}, "ground_state": {"method": "r²SCAN+rVV10", "program": "dft", "energy_above_hull_meV_per_atom": 0, "magnetic_order": "none"}, "notes_on_the_results": {"notes": ["Without the coupling, neither edge is a threefold level that lies clear of the other bands, so no split-off energy is given."]}, "run_times": {"this_property": ["r²SCAN single point, 2 runs (12 atoms): 8 s (32 k-points) and 12 s (196 k-points) on 4 vCPUs (Intel Xeon).", "r²SCAN single point with band energies, 2 runs (12 atoms, 32 k-points): 7 s (bands at 25 k-points) and 17 s (bands at 51 k-points) on 4 vCPUs.", "r²SCAN+SOC single point with band energies (12 atoms, 32 k-points, with a search for the band edges over many further k-points): 6 s on 16 vCPUs (Intel Xeon).", "Together these used 4.5 vCPU-minutes."]}}